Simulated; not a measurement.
{"subject": "A step of wet etching: the Si–Ge bond of SiH₂(GeH₃)–GeH₃, attacked in water by F⁻, with no further water molecules", "context": "The cluster is a free molecule that stands for one site of SiGe, with no lattice to hold it. The etchant is met in ammonium fluoride and buffered HF. Clusters and etchants are crossed systematically, so this needn't be a workable etch, and one step's rate isn't a film's etch rate.", "cluster_smiles": "[GeH3][SiH2:1][GeH3:2]", "etchant_smiles": "[F-:3]", "numbered_atoms": "1 is the centre, 2 leaves it, and 3 or an atom like it attacks. Protons on N, O, S and halogens are free to move, so the names are of the starting forms.", "total_charge": -1, "method": {"search": "A learned potential (OrbMol-v2), with a correction for the solvent that we fitted to DFT, searched at random for the complexes, intermediates and saddles, with protons passing directly or by way of the other molecules. It kept only paths on which the named etchant breaks the named bond, though a water may bind the centre too, and which leave the cluster's other bonds whole. So an attack by another of the molecules, on another bond or on a capping group may be faster. Most of that search ran on a quicker network that we taught to copy the potential, which then refined the lowest. All structures are closed shells, so no path by way of radicals, or of the solid's own electrons and holes, was searched.", "structures_and_vibrations": "B3LYP-D4 in PySCF, in a C-PCM continuum of water with SMD's radii (but at least 2 Å for metals), then converged the lowest candidates, followed each saddle downhill to both its ends by relaxations in short steps, and gave the vibrations, by differences of its forces. Its basis is def2-SVP on H to F, and def2-TZVP on heavier atoms without the main groups' f functions, with diffuse functions on N, chalcogens and halogens. Every structure, vibration and energy here is from DFT or beyond. ", "energies": "Final energies are single points by PySCF, in the def2-TZVPD basis with density fitting, in SMD's continuum of water at 25 °C, with SMD18's radii for Br and I and at least 2 Å for each metal. Elements past Kr have def2's scalar-relativistic core potentials, and there is no other relativity, no spin–orbit coupling and no counterpoise correction. The second continuum is C-PCM, with 1.2 times the van der Waals radii (1.32 Å for H, and at least 2.4 Å for metals) and no surface tensions. The values in a vacuum are on the same structures. There most ions with two or more negative charges don't bind their last electrons, which only the basis holds in. CCSD(T) is a composite estimate of its basis limit in a vacuum, with ωB97M-V's solvation energy added: Hartree–Fock in quadruple zeta, MP2's correlation extrapolated from triple and quadruple zeta (both by PySCF), and Psi4's DLPNO-CCSD(T) less its local MP2 in triple zeta, with its normal cut-offs, but for a tight one on pairs and looser ones on triples. The bases are jun-cc-pV(n+d)Z for H, B to F and Al to Cl, cc-pwCVnZ for the d block, and aug-cc-pwCVnZ less its highest diffuse shell for the heavier p block, with core potentials from Cu on. The d block's outer cores and the heavier p block's d shells are correlated, and other cores are frozen. On 14 small reactions of ours, the local approximation was 0.014 eV (0.6% of their mean size) from canonical CCSD(T) on average, and at most 0.04 eV (3%), and bound every complex a little too weakly.", "charges_and_bond_orders": "Charges, Wiberg's bond orders (both in intrinsic atomic orbitals) and frontier levels are ωB97M-V's in SMD. Atoms are numbered by their lines in that point's own structure, and angles are in degrees.", "free_energies": "A free energy adds to each method's energy the zero-point and thermal terms of a rigid rotor and harmonic oscillator, with Grimme's free-rotor entropy for soft modes, at 1 mol/L. Each state is the lowest arrangement that was found for it, with no symmetry number or entropy of conformers, so values are for one bond. Changes of conformer and of hydrogen bonds, the moves of protons away from an intermediate's centre or within the reactants' and products' complexes, and a metal's uptake of water are all taken to be fast.", "barriers_and_rates": "The barrier is the largest rise in free energy along the path, from the separate reactants, their complex, or any intermediate that is reached before that rise's top. B3LYP-D4, with estimated thermal terms, judges which minima off the path are so reached. But where such a minimum seemed deep enough to raise the barrier, and its way in lay within about 30 kJ/mol of that top, ωB97M-V at 25 °C settles it for all methods. Every method's barrier is along the path that is lowest by ωB97M-V, which needn't be its own lowest. Rates are Eyring's, with no tunnelling or recrossing. The continuum is that of pure water at 25 °C at every temperature, which is a rough stand-in for a hot or concentrated bath, and its own entropy is counted in the energy. Bringing molecules together costs a gas's entropy here, so a barrier from the separate reactants probably grows too fast with temperature, by roughly 15 kJ/mol in 100 K, and these rates give no reliable activation energy."}, "known_errors": "These calculations missed their check against measurements, in every method. On 31 measured rates of molecules in water, ωB97M-V's barriers are 13 kJ/mol (17%) off on average, which is over a hundredfold in rate. It orders 49 of 53 clearly different pairs of molecules' rates rightly, but its differences are about as far off as the measured ones are large. Against 19 etch rates of Si, Ge and their compounds, each taken as one site's barrier, it's 27 kJ/mol (30%) off, and orders only 16 of 21 clear pairs rightly, so it doesn't predict selectivities. Its 22 activation energies are 30 kJ/mol (51%) too low on average. No molecule tested an oxidation, fluoride's attack on Si, or any bond of Si or Ge but Si–O, and nothing tested HfO₂, ZrO₂, a low-k film or any III–V compound but AlN. For bonds of Ge, ωB97M-V rightly makes SiGe slower than Si in TMAH, but with a barrier 40 kJ/mol (46%) too high. That of Ge in H₂O₂ is 57 (83%) too high, which wrongly makes it slower than Si there, though it really etches far faster. The continuum alone hydrates a small ion too weakly, so with few waters the separate reactants lie too high, by tens of kJ/mol where there are none, and the levels above them are too low. The barrier can still be much higher, with so little water to carry a proton or hydrate the group that leaves. In our own tests, three new searches in place of the one, with an earlier and less thorough way of following them up, moved 102 barriers by 4 kJ/mol (6%) on average, 13 of them by over 10, and by at most 26. Converging and vibrating the structures again in a triple-zeta basis on every atom moved 21 smaller cases' barriers by 1.2 kJ/mol (1.4%) on average, and by at most 4. The forces leave out the grid's response. Adding it, on a finer grid, moved 34 structures' free energies by 0.3 kJ/mol on average (0.4% of a typical barrier), and by at most 3.", "separate_reactants": {"about": "The zero of every level is the cluster alone at 1 mol/L, and the etchant together with its waters at 1 mol/L, each in the continuum.", "cluster": {"centre": "Si2", "centre's_charge": 0.28, "centre's_neighbours": [{"atoms": "Si2–Ge3", "group": "GeH₃, which leaves", "length_ang": 2.39, "bond_order": 1.0, "charge": 0.23}, {"atoms": "Si2–Ge1", "group": "GeH₃", "length_ang": 2.391, "bond_order": 1.0, "charge": 0.23, "angle_from_the_leaving_atom": 111}, {"atoms": "Si2–H7", "group": "H", "length_ang": 1.488, "bond_order": 0.96, "charge": -0.12, "angle_from_the_leaving_atom": 110}, {"atoms": "Si2–H8", "group": "H", "length_ang": 1.488, "bond_order": 0.96, "charge": -0.12, "angle_from_the_leaving_atom": 109}], "highest_filled_eV": -9.557, "lowest_empty_eV": 1.316}, "etchant_with_its_waters": {"molecules": "F⁻", "highest_filled_eV": -10.196}}, "mechanism": "associative: the centre takes a new group, and the bond breaks afterwards", "lowest_path_found": [{"point": "the reactants' complex", "molecules": "Ge₂SiH₈ + F⁻", "free_energy_at_25_C_kJ_per_mol": {"ωB97M-V": 16.1, "PBE0-D3(BJ)": 16.7, "r²SCAN-D4": 14.7, "LC-ωPBE-D3(BJ)": 17.4, "CCSD(T)": 16.6, "ωB97M-V in C-PCM": 15.7}, "energy_without_thermal_terms_by_ωB97M-V_kJ_per_mol": -2.9, "centre": "Si2", "centre's_charge": 0.28, "centre's_neighbours": [{"atoms": "Si2–Ge3", "group": "GeH₃, which leaves", "length_ang": 2.389, "bond_order": 1.0, "charge": 0.23}, {"atoms": "Si2–Ge1", "group": "GeH₃", "length_ang": 2.389, "bond_order": 1.0, "charge": 0.23, "angle_from_the_leaving_atom": 111}, {"atoms": "Si2–H8", "group": "H", "length_ang": 1.489, "bond_order": 0.96, "charge": -0.12, "angle_from_the_leaving_atom": 109}, {"atoms": "Si2–H9", "group": "H", "length_ang": 1.488, "bond_order": 0.96, "charge": -0.12, "angle_from_the_leaving_atom": 110}]}, {"point": "held point 1", "what": "No lower saddle was found for this part, in which Si2–F4 forms. In its place this is the structure relaxed with Si2–F4 held apart, from which DFT falls to the bonded side when it's let go.", "force_left_on_that_bond_eV_per_ang": 0.01, "free_energy_at_25_C_kJ_per_mol": {"ωB97M-V": 20.0, "PBE0-D3(BJ)": 23.9, "r²SCAN-D4": 17.8, "LC-ωPBE-D3(BJ)": 24.8, "CCSD(T)": 23.7, "ωB97M-V in C-PCM": 21.7}, "energy_without_thermal_terms_by_ωB97M-V_kJ_per_mol": -5.3, "centre": "Si2", "centre's_charge": 0.3, "centre's_neighbours": [{"atoms": "Si2–Ge3", "group": "GeH₃, which leaves", "length_ang": 2.387, "bond_order": 1.0, "charge": 0.25}, {"atoms": "Si2–Ge1", "group": "GeH₃", "length_ang": 2.387, "bond_order": 1.0, "charge": 0.23, "angle_from_the_leaving_atom": 112}, {"atoms": "Si2–F4", "group": "F", "length_ang": 3.28, "bond_order": 0, "charge": -0.95, "hydrogen_bonds_accepted": 0, "angle_from_the_leaving_atom": 66}, {"atoms": "Si2–H8", "group": "H", "length_ang": 1.485, "bond_order": 0.96, "charge": -0.12, "angle_from_the_leaving_atom": 112}, {"atoms": "Si2–H9", "group": "H", "length_ang": 1.493, "bond_order": 0.94, "charge": -0.14, "angle_from_the_leaving_atom": 109}]}, {"point": "intermediate 1", "what": "an adduct", "molecules": "Ge₂SiH₈F⁻", "free_energy_at_25_C_kJ_per_mol": {"ωB97M-V": -34.0, "PBE0-D3(BJ)": -31.8, "r²SCAN-D4": -41.2, "LC-ωPBE-D3(BJ)": -17.1, "CCSD(T)": -35.5, "ωB97M-V in C-PCM": -41.7}, "energy_without_thermal_terms_by_ωB97M-V_kJ_per_mol": -57.0, "centre": "Si2", "centre's_charge": 0.69, "centre's_neighbours": [{"atoms": "Si2–Ge3", "group": "GeH₃, which leaves", "length_ang": 2.604, "bond_order": 0.69, "charge": -0.06}, {"atoms": "Si2–Ge1", "group": "GeH₃", "length_ang": 2.394, "bond_order": 0.95, "charge": 0.15, "angle_from_the_leaving_atom": 89}, {"atoms": "Si2–F4", "group": "F", "length_ang": 1.768, "bond_order": 0.37, "charge": -0.7, "hydrogen_bonds_accepted": 0, "angle_from_the_leaving_atom": 177}, {"atoms": "Si2–H8", "group": "H", "length_ang": 1.491, "bond_order": 0.9, "charge": -0.18, "angle_from_the_leaving_atom": 87}, {"atoms": "Si2–H9", "group": "H", "length_ang": 1.491, "bond_order": 0.9, "charge": -0.18, "angle_from_the_leaving_atom": 87}]}, {"point": "held point 2", "what": "No lower saddle was found for this part, in which Si2–Ge3 breaks. In its place this is the structure relaxed with Si2–Ge3 held apart, from which DFT falls to the bonded side when it's let go.", "force_left_on_that_bond_eV_per_ang": 0.14, "free_energy_at_25_C_kJ_per_mol": {"ωB97M-V": -9.5, "PBE0-D3(BJ)": 3.9, "r²SCAN-D4": -9.4, "LC-ωPBE-D3(BJ)": 21.2, "CCSD(T)": -10.7, "ωB97M-V in C-PCM": -10.2}, "energy_without_thermal_terms_by_ωB97M-V_kJ_per_mol": -26.1, "centre": "Si2", "centre's_charge": 0.94, "centre's_neighbours": [{"atoms": "Si2–Ge3", "group": "GeH₃, which leaves", "length_ang": 4.305, "bond_order": 0.05, "charge": -0.47}, {"atoms": "Si2–Ge1", "group": "GeH₃", "length_ang": 2.393, "bond_order": 0.97, "charge": 0.19, "angle_from_the_leaving_atom": 68}, {"atoms": "Si2–F4", "group": "F", "length_ang": 1.645, "bond_order": 0.59, "charge": -0.6, "hydrogen_bonds_accepted": 0, "angle_from_the_leaving_atom": 175}, {"atoms": "Si2–H8", "group": "H", "length_ang": 1.482, "bond_order": 0.92, "charge": -0.16, "angle_from_the_leaving_atom": 78}, {"atoms": "Si2–H9", "group": "H", "length_ang": 1.481, "bond_order": 0.92, "charge": -0.16, "angle_from_the_leaving_atom": 75}]}, {"point": "the products' complex", "molecules": "GeSiH₅F + GeH₃⁻", "free_energy_at_25_C_kJ_per_mol": {"ωB97M-V": -15.2, "PBE0-D3(BJ)": -6.1, "r²SCAN-D4": -18.8, "LC-ωPBE-D3(BJ)": 15.6, "CCSD(T)": -16.4, "ωB97M-V in C-PCM": -15.6}, "energy_without_thermal_terms_by_ωB97M-V_kJ_per_mol": -35.5, "centre": "Si2", "centre's_charge": 0.88, "centre's_neighbours": [{"atoms": "Si2–Ge3", "group": "GeH₃, which leaves", "length_ang": 3.678, "bond_order": 0.08, "charge": -0.35}, {"atoms": "Si2–Ge1", "group": "GeH₃", "length_ang": 2.386, "bond_order": 0.97, "charge": 0.19}, {"atoms": "Si2–F4", "group": "F", "length_ang": 1.674, "bond_order": 0.53, "charge": -0.63, "hydrogen_bonds_accepted": 0}, {"atoms": "Si2–H8", "group": "H", "length_ang": 1.479, "bond_order": 0.92, "charge": -0.16}, {"atoms": "Si2–H9", "group": "H", "length_ang": 1.48, "bond_order": 0.92, "charge": -0.16}]}], "barrier": {"at_25_C_kJ_per_mol": {"ωB97M-V": 24.5, "PBE0-D3(BJ)": 35.7, "r²SCAN-D4": 31.7, "LC-ωPBE-D3(BJ)": 38.3, "CCSD(T)": 24.8, "ωB97M-V in C-PCM": 31.4}, "range_over_the_methods_kJ_per_mol": 13.8, "that_range_as_percent_of_ωB97M-V's_barrier": 56, "by_ωB97M-V_it_runs": "from intermediate 1 to held point 2", "its_parts_by_ωB97M-V_kJ_per_mol": {"energy_in_a_vacuum": 63.6, "the_continuum": -32.7, "zero_point_energy": -3.7, "thermal_enthalpy": 0.0, "minus_T_times_entropy": -2.7}, "the_same_rise_by_the_structures'_B3LYP-D4_kJ_per_mol": 26.6}, "rates": [{"celsius": 25, "barrier_by_ωB97M-V_kJ_per_mol": 24.5, "log10_of_the_rate_per_second_with_1_mol_per_L_of_etchant": {"ωB97M-V": 8.5, "PBE0-D3(BJ)": 6.5, "r²SCAN-D4": 7.2, "LC-ωPBE-D3(BJ)": 6.1, "CCSD(T)": 8.5, "ωB97M-V in C-PCM": 7.3}}, {"celsius": 80, "barrier_by_ωB97M-V_kJ_per_mol": 24.7, "log10_of_the_rate_per_second_with_1_mol_per_L_of_etchant": {"ωB97M-V": 9.2, "PBE0-D3(BJ)": 7.6, "r²SCAN-D4": 8.2, "LC-ωPBE-D3(BJ)": 7.2, "CCSD(T)": 8.7, "ωB97M-V in C-PCM": 8.2}}], "net_reaction": {"about": "That bond's reaction with the neutral reagent, between separate molecules in the continuum with no explicit water, each at 1 mol/L but for water, which is pure. Against eight measured equilibria, ωB97M-V's net reactions are 28 kJ/mol (109%) too favourable for the four in which HF replaces a borate's OH, and 6 (47%) off on average for the rest. Against the NBS tables (Wagman et al., J. Phys. Chem. Ref. Data 11, Suppl. 2, 1982), ωB97M-V in SMD hydrates a lone HF 14 kJ/mol (43%) too weakly, and a water 4 kJ/mol (16%) too strongly, which by itself makes the side with HF too high.", "smiles": "F + [GeH3][SiH2][GeH3] >> F[SiH2][GeH3] + [GeH4]", "free_energy_at_25_C_kJ_per_mol": {"ωB97M-V": -91.7, "PBE0-D3(BJ)": -72.5, "r²SCAN-D4": -87.4, "LC-ωPBE-D3(BJ)": -81.4, "CCSD(T)": -86.2, "ωB97M-V in C-PCM": -91.9}, "energy_without_thermal_terms_by_ωB97M-V_kJ_per_mol": -83.6}, "starts_in_the_search": 16818, "doubts": ["Some of these results are doubtful; see the notes after them."], "series": ["Si–GeH₃, with H or GeH₃ on the centre, in which what changes is the number of GeH₃ groups on the centre", "Si(GeH₃)–GeH₃, with H or OH on the centre, in which what changes is the number of OH groups on the centre", "Si(GeH₃)–GeH₃, with H or F on the centre, in which what changes is the number of F groups on the centre", "MH₂ with two M′H₃ groups, one of which leaves, in which what changes is the elements M and M′", "SiH₂(GeH₃)–GeH₃ with each etchant"], "structures_ang": {"the separate cluster": ["Ge -1.961 -0.333 0.190", "Si 0.163 0.576 0.803", "Ge 1.845 -0.081 -0.761", "H -2.370 0.162 -1.212", "H -1.897 -1.874 0.157", "H -3.062 0.081 1.189", "H 0.534 0.108 2.167", "H 0.075 2.062 0.844", "H 1.973 -1.617 -0.805", "H 3.225 0.506 -0.394", "H 1.476 0.410 -2.177"], "the reactants' complex": ["Ge 1.225 1.528 -0.484", "Si -0.126 0.287 1.046", "Ge -1.702 -1.071 -0.129", "F 2.330 -2.719 -0.544", "H 1.979 0.580 -1.439", "H 2.265 2.396 0.256", "H 0.340 2.463 -1.335", "H -0.857 1.231 1.936", "H 0.737 -0.568 1.905", "H -0.981 -2.023 -1.105", "H -2.548 -1.922 0.841", "H -2.661 -0.182 -0.948"], "held point 1": ["Ge 0.347 -1.399 1.477", "Si -0.224 0.773 0.669", "Ge 0.304 1.022 -1.645", "F -2.243 -0.828 -1.360", "H 1.854 -1.660 1.260", "H 0.069 -1.531 2.992", "H -0.432 -2.515 0.753", "H -1.648 1.084 0.950", "H 0.588 1.752 1.453", "H -0.812 1.733 -2.435", "H 1.580 1.895 -1.794", "H 0.617 -0.327 -2.320"], "intermediate 1": ["Ge 1.066 1.477 0.154", "Si 0.835 -0.905 0.128", "Ge -1.723 -0.609 -0.260", "F 2.560 -1.190 0.395", "H 2.505 2.029 0.359", "H 0.200 2.103 1.277", "H 0.548 2.098 -1.168", "H 0.867 -1.645 -1.165", "H 0.479 -1.635 1.378", "H -2.518 -1.969 -0.359", "H -2.587 0.139 0.826", "H -2.233 0.109 -1.567"], "held point 2": ["Ge -0.475 1.325 -0.951", "Si -1.716 -0.721 -0.920", "Ge 1.724 -0.849 1.665", "F -3.025 -0.535 -1.900", "H -1.103 2.276 -1.995", "H -0.520 2.016 0.424", "H 0.992 1.077 -1.341", "H -0.966 -1.872 -1.474", "H -2.267 -1.060 0.413", "H 2.438 -1.586 2.903", "H 1.826 0.607 2.335", "H 3.092 -0.677 0.841"], "the products' complex": ["Ge 0.590 0.700 1.347", "Si 1.221 -0.753 -0.438", "Ge -2.182 -0.006 -1.619", "F 2.710 -1.340 0.053", "H -0.696 0.198 2.033", "H 0.333 2.128 0.826", "H 1.703 0.780 2.421", "H 0.449 -2.007 -0.586", "H 1.574 -0.110 -1.724", "H -2.609 -0.935 -0.376", "H -0.621 -0.004 -1.140", "H -2.472 1.350 -0.798"]}, "notes_on_the_results": {"doubts": ["The highest point of the climb is held point 2, and no saddle, so the barrier is only a rough one."]}, "run_times": ["search by a learned potential (OrbMol-v2) plus a model of solvation, 2 runs (11 to 12 atoms): 15 to 967 s each on 16 vCPUs (AMD EPYC, Intel Xeon).", "convergence of saddles, with the descents to their ends, by B3LYP-D4 in C-PCM water, in PySCF, 2 runs (12 atoms): 262 to 269 s each on 4 vCPUs (Intel Xeon).", "relaxation of the lowest candidates by B3LYP-D4 in C-PCM water, in PySCF, 8 runs (1 to 12 atoms): 10 to 205 s each on 4 vCPUs (AMD EPYC, Intel Xeon).", "vibrations by B3LYP-D4 in C-PCM water, in PySCF, 9 runs (2 to 12 atoms): 7 to 339 s each on 4 vCPUs (AMD EPYC, Intel Xeon).", "search by a learned potential (OrbMol-v2) plus a model of solvation, 3 runs (2 to 8 atoms): 11 to 27 s each on 4 vCPUs (AMD EPYC).", "def2-TZVPD single points in PySCF, in four functionals in SMD water, and in ωB97M-V also in C-PCM and a vacuum, 10 runs (1 to 12 atoms): 8 to 153 s each on 4 vCPUs (AMD EPYC, Intel Xeon)."]}